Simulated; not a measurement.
{"formula": "Y3Cu11", "space_group": "Immm", "property": "orbital make-up of the electronic states", "method": {"name": "r²SCAN, with Löwdin's projections of the states", "program": "our DFT code", "known_error": "In our tests on 61 crystals, our DFT code and VASP agreed within 0.05 eV on a centre and 1 point on a share nine times in ten, but another choice of orbitals often changes a share by 10 to 60% of itself, and typically moves a centre by 0.1 eV, or by 0.3 for an early metal's d and 0.7 for a metal's p."}, "notes": ["Our DFT code projects the states on free atoms' orbitals, made orthogonal by Löwdin's method, and our own script averages over energy, so counts and shares are approximate.", "A shell's centre is the mean energy of the middle 80% of its filled states, over all its element's atoms, and its marks are the means around their 10% and 90% points. Its count includes its share of the bonds, so a formally empty shell has one too.", "Energies are from the Fermi level, and states are counted down to −12 eV, or −17 for Y 4d. A shell may have gaps between its marks, so its centre is a mean and needn't be a level. Weight in a distant band can pull a mark far out, and the centre too.", "Densities of states are of both spins, and are converged to about 5%, except beside narrow peaks and in dips. Those at the Fermi level are averaged over about 0.1 eV, so beside a steep edge they take in its tail.", "The d shell of Y is wide enough to take in part of the neighbours' states, so its weight in the filled states and at the Fermi level can be too high."], "caution": "Some of these results are doubtful; see the notes after them.", "structure": {"cell": {"a": 4.105, "b": 8.697, "c": 12.121}, "sites": [["Y", "2a", 0, 0, 0], ["Y", "4i", 0, 0, 0.3068], ["Cu", "2d", 0.5, 0, 0.5], ["Cu", "4h", 0, 0.2092, 0.5], ["Cu", "8l", 0, 0.2801, 0.1203], ["Cu", "8l", 0, 0.3545, 0.3244]], "relaxed_in": "r²SCAN", "starting_structure": "a calculated one from the Alexandria database"}, "values": {"filled_shells": {"Y 4d": {"electrons_per_atom": 2.3, "centre_eV": -2.65, "lower_mark_eV": -5.2, "upper_mark_eV": -0.3}, "Cu 3d": {"electrons_per_atom": 9.7, "centre_eV": -3.18, "lower_mark_eV": -4.3, "upper_mark_eV": -2.1}}, "states_at_the_fermi_level_per_eV_per_atom": 0.49, "mean_states_per_eV_per_atom_in_ranges_from_the_fermi_level": {"−1.5 to 0 eV": 0.41, "−0.3 to 0 eV": 0.44, "0 to 0.3 eV": 0.52, "0 to 1.5 eV": 0.53}, "shares_at_the_fermi_level_percent": {"Y 4d": 40, "Cu 3d": 14, "the rest": 45}, "states_at_the_fermi_level_per_eV_per_atom_of_its_element": {"Y 4d": 0.92, "Cu 3d": 0.09}}, "ground_state": {"method": "r²SCAN", "program": "our DFT code", "energy_above_hull_meV_per_atom": 28, "magnetic_order": "none"}, "notes_on_the_results": {"notes": ["Within 1.5 eV of the Fermi level the density of states, per eV and atom and averaged over about 0.1 eV, is highest (0.74) at +1.15 eV. Within 1.5 eV of the Fermi level it is lowest (0.36) at the lower end of that range.", "The rest of the states lies in shells that aren't named, such as most elements' outer s, or in no orbital, as between the atoms. At the Fermi level it is so large that the named shells are a poor description. Most metals' empty p shells aren't projected on, so their neighbours' counts and shares take in part of that weight."]}, "run_times": {"this_property": ["Our DFT code, r²SCAN single point with density of states (14 atoms, 10×10×10 k-mesh, 18×18×18 k-mesh for the density of states): 2.7 min on 16 vCPUs (AMD EPYC)."]}}